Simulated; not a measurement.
{"formula": "Cd3BeTe4", "space_group": "I-42m", "property": "point defect", "of": {"defect": "Li on Be's site"}, "method": {"name": "HSE06 supercell at one k-point, with the atoms held where r²SCAN+rVV10 left them after a search in PBEsol, and corrected for its size", "program": "VASP 6.6.1, with our DFT code for the band gap and the permittivities, and pydefect 0.10.1 for the correction"}, "notes": ["Charges from +1 to −1 were calculated, in a supercell of 48 atoms whose images lie 11.8 Å apart. There, at one mean-value k-point, away from Γ, VASP relaxed eight defect structures with PBEsol, and then, with r²SCAN+rVV10, the best at each charge that the defect held. A relaxation stops, often at its first step in the second functional, once it is predicted to gain under 4 meV more in the first or 8 meV in the second, and that gain is counted. One that runs out of steps may have up to 50 meV left. The size correction (after Kumagai and Oba) uses a static permittivity of 10.1 to 10.4 by axis.", "Only the nearest neighbours are listed, so longer bonds may be left out.", "The remaining notes are on the crystal's structure and ground state.", "The gap in r²SCAN+rVV10 is typically 20 to 30% too narrow, by our tests.", "With spin–orbit coupling a gap in r²SCAN+rVV10 is usually too narrow, so it needn't be nearer the real one than the gap without."], "caution": "Some of these results are doubtful; see the notes after them.", "values": {"host_band_gap_eV": 2.07, "stable_charges": [0, -1], "transition_levels": [{"charges": "0/-1", "above_valence_band_eV": null, "below_conduction_band_eV": null}]}, "structure": {"cell": {"a": 6.305, "c": 12.496}, "sites": [["Cd", "2a", 0, 0, 0], ["Cd", "4d", 0, 0.5, 0.25], ["Be", "2b", 0, 0, 0.5], ["Te", "8i", 0.2248, 0.2248, 0.3857]], "relaxed_in": "r²SCAN+rVV10", "starting_structure": "a calculated one from the Alexandria database"}, "ground_state": {"method": "r²SCAN+rVV10", "program": "our DFT code", "energy_above_hull_meV_per_atom": 15, "magnetic_order": "none"}, "notes_on_the_results": {"notes": ["VASP then ran HSE06 on two of the defect's structures and on the perfect cell, with the atoms held. Those are the states that were stable in r²SCAN or might become so, and the hybrid hasn't tested any other charge. The valence-band top is the perfect cell's highest level, moved by r²SCAN's step from its k-point to the true top, and the gap of 2.1 eV is HSE06's by our DFT code. These values leave out spin–orbit coupling, which narrows the ground state's gap by 0.27 eV.", "A carrier is widely spread in the hybrid. In so small a cell its exchange with itself and the size correction then make its level too deep, so that isn't settled. In our tests such acceptors came out 0.15 to 0.35 eV deeper than measured.", "As the Fermi level rises through the gap, the defect's charge goes from 0 to −1. (0/−1) isn't settled, and came out 0.21 eV above the valence-band top and 1.86 eV below the conduction-band bottom. No positive state was found to be stable in the gap.", "Counting from the valence-band top, the study from r²SCAN+rVV10's energies, in the same gap, has (0/−1) at 0.12 eV.", "At a charge of −1, it has 4 Te at 2.64 Å, where Be had 4 Te at 2.46 Å. At a charge of 0, with one unpaired electron, it has 4 Te at 2.65 Å, where Be had 4 Te at 2.46 Å.", "At a charge of 0 a carrier has a wide orbital, which in so small a cell gains up to 0.09 eV too much by exchange with itself, so it may be bound that much less."], "on_the_method": {"known_error": "Only two deep acceptors' levels were checked, which were 0.06 and 0.13 eV deeper than measured."}}, "run_times": {"this_property": ["Our DFT code, r²SCAN single point, 2 runs (8 atoms): 8 s (36 k-points) and 11 s (147 k-points) on 4 vCPUs (AMD EPYC).", "Our DFT code, r²SCAN single point with band energies, 2 runs (8 atoms, 36 k-points): 7 s (bands at 3 k-points) and 16 s (bands at 39 k-points) on 4 vCPUs (AMD EPYC).", "Our DFT code, HSE06 single point with band energies (8 atoms, 75 k-points, bands at 2 k-points): 69 s on 16 vCPUs (AMD EPYC).", "Our DFT code, r²SCAN single point with band energies (8 atoms, 75 k-points, bands at 4 k-points): 9 s on 4 vCPUs (AMD EPYC).", "Our DFT code, r²SCAN DFPT Γ-point phonons, permittivity and Born charges with their ground state (8 atoms, 75 k-points, 6×6×6 k-mesh for the density and further k-points of its own for the field's response): 51 s on 16 vCPUs (AMD EPYC).", "pydefect, finite-size charge corrections, 8 runs: 2 s each on 4 vCPUs, summing to 16 s.", "Its runs, timed or not, include those on the perfect crystal, and the semilocal search for the defect's structures."]}}